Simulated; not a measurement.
{"formula": "ZnSiSb2", "space_group": "I-42d", "property": "band gap", "method": {"name": "HSE06, without phonons or spin–orbit coupling, but for the values that name the coupling", "program": "dft", "known_error": "In our tests on 150 semiconductors to which it gave 1 to 4 eV, HSE06 missed the measured gap by 0.3 eV on average, and was up to about 1 eV too narrow in ionic ones."}, "notes": ["The change that spin–orbit coupling makes to the gap is from HSE06 made self-consistent with it.", "In our tests on 16 gaps under 4 eV, HSE06 with the coupling was 0.2 eV narrower than measured on average, and it can be 1 eV narrower in an ionic crystal.", "Coordinates of k are in the reciprocal axes of the conventional cell."], "values": {"band_gap_eV": 1.18, "gap_type": "indirect", "valence_top_at": "Γ", "conduction_bottom_at": "zone-boundary point k = (0.5, 0.5, 0)", "least_direct_gap_eV": 1.39, "least_direct_gap_at": "Γ", "band_gap_with_spin_orbit_eV": 0.97, "least_direct_gap_with_spin_orbit_eV": 1.2}, "structure": {"cell": {"a": 6.038, "c": 11.898}, "sites": [["Zn", "4a", 0, 0, 0], ["Si", "4b", 0, 0, 0.5], ["Sb", "8d", 0.2541, 0.25, 0.125]], "relaxed_in": "r²SCAN+rVV10", "starting_structure": "a calculated one from the Alexandria database"}, "ground_state": {"method": "r²SCAN+rVV10", "program": "dft", "energy_above_hull_meV_per_atom": 40, "band_gap_eV": 0.83, "band_gap_with_spin_orbit_eV": 0.64, "magnetic_order": "none"}, "run_times": {"this_property": ["HSE06 single point with band energies, 2 runs (8 atoms): 9 s (16 k-points, bands at 1 k-point) and 28 s (75 k-points, bands at 5 k-points) on 16 vCPUs (AMD EPYC).", "HSE06+SOC single point with band energies (8 atoms, 16 k-points, bands at 1 k-point): 77 s on 16 vCPUs (AMD EPYC).", "Together these used 30 vCPU-minutes."]}}